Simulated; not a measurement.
{"formula": "Ba2InO3F", "space_group": "P4/nmm", "property": "refractive index and optical absorption", "method": {"name": "r²SCAN by independent particles, moved to HSE06's gap, without excitons, local fields, phonons or spin–orbit coupling", "program": "dft", "known_error": "In our tests on 54 crystals with direct gaps over 1.2 eV, it missed the refractive index measured below the gap by 3% on average, while Abbe numbers were about a quarter too high, and absorption near the edge was often only half the measured."}, "notes": ["The onsets share the error of HSE06's gap. In our tests on 31 oxides and halides of Zn, Cd, Ga, In, Ge, Sn or Sb, HSE06's gap was nearly always narrower than the measured one, by 0.55 eV on average.", "The remaining notes are on the crystal's structure and ground state.", "The gap in r²SCAN is typically 20 to 30% too narrow, by our tests."], "structure": {"origin_choice": 2, "cell": {"a": 4.178, "c": 13.922}, "sites": [["Ba", "2c", 0.25, 0.25, 0.1021], ["Ba", "2c", 0.25, 0.25, 0.3801], ["In", "2c", 0.25, 0.25, 0.7664], ["O", "2c", 0.25, 0.25, 0.918], ["O", "4f", 0.75, 0.25, 0.259], ["F", "2c", 0.25, 0.25, 0.5743]], "relaxed_in": "r²SCAN", "starting_structure": "a calculated one from the Materials Project"}, "values": {"refractive_index_at_long_wavelengths": 1.86, "electronic_permittivity": 3.48, "refractive_index_at_589_nm": 1.9, "birefringence_at_long_wavelengths": 0.004, "birefringence_at_589_nm": 0.002, "abbe_number": 35, "onset_of_direct_absorption_at_1_per_μm_eV": 4.49, "onset_above_band_gap_eV": 0.86, "onset_of_direct_absorption_at_10_per_μm_eV": 5.01, "direct_absorption_at_589_nm_per_μm": 0, "efficiency_of_an_ideal_solar_cell_0.5_μm_thick_by_direct_absorption_percent": 0.0}, "ground_state": {"method": "r²SCAN", "program": "dft", "energy_above_hull_meV_per_atom": 0, "magnetic_order": "none"}, "notes_on_the_results": {"notes": ["Every transition is moved up by 0.93 eV, which makes the least direct gap 4.44 eV, as in HSE06. The band gap in HSE06 is 3.62 eV, and without phonons nothing is absorbed between the two.", "The transition across r²SCAN's least direct gap, at Γ, is allowed: its Kane energy 2|p|²/m is 2.2 eV, as a mean over polarisations (3.2 across c and 0.00 along c). That is summed over the 4 transitions within about 0.03 eV of the lowest.", "Some polarisation reaches 1 per μm at 4.47 eV, and at 4.59 eV all of them do, a spread of 0.12 eV. By axis, it is first reached at 4.47 eV across c and 4.59 eV along c.", "Up to 11 eV, the mean ε₂, smoothed, has peaks of 4.4 at 8.0 eV and 3.8 at 10.0 eV."]}, "run_times": {"this_property": ["HSE06 single point with band energies (14 atoms, 36 k-points, bands at 1 k-point): 61 s on 16 vCPUs (Intel Xeon).", "r²SCAN single point with independent-particle optics, 2 runs (14 atoms, 64 k-points): 7 s (1 k-point for the optics, 47 empty bands) and 3.7 min (69 empty bands) on 4 vCPUs (AMD EPYC).", "Together these used 32 vCPU-minutes."]}}